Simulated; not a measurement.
{"formula": "SrZnAsI", "space_group": "R-3m", "property": "electric field gradients and quadrupole couplings", "method": {"name": "r²SCAN+rVV10", "program": "dft", "known_error": "In our tests on 74 crystals, 83 quadrupole couplings of various elements lay typically 10% from the measured ones, and within 25% four times in five, though small ones can be far off."}, "notes": ["The gradients are for atoms at rest. Vzz is the tensor's principal value of largest size. A coupling is the size of eQVzz/h, for the isotope's tabulated quadrupole moment Q (Stone, IAEA, INDC(NDS)-0833, 2021).", "Spin–orbit coupling is left out, which can move the gradients at and beside I. In our tests it moved some heavy elements' by next to nothing, and Bi's in Bi₂Se₃ by over half.", "The remaining notes are on the crystal's structure and ground state.", "With spin–orbit coupling a gap in r²SCAN+rVV10 is usually too narrow, so it needn't be nearer the real one than the gap without."], "caution": "The crystal's structure or ground state is in some doubt; see the notes after the results.", "values": {"sites": {"Sr": {"Vzz_1e21_V_per_m2": -1.38, "asymmetry": 0.0, "isotope": "87Sr", "quadrupole_coupling_size_MHz": 10.2, "highest_NQR_line_MHz": 1.69}, "Zn": {"Vzz_1e21_V_per_m2": -0.72, "asymmetry": 0.0, "isotope": "67Zn", "quadrupole_coupling_size_MHz": 2.12, "highest_NQR_line_MHz": 0.635}, "As": {"Vzz_1e21_V_per_m2": -5.5, "asymmetry": 0.0, "isotope": "75As", "quadrupole_coupling_size_MHz": 41.4, "highest_NQR_line_MHz": 20.7}, "I": {"Vzz_1e21_V_per_m2": 7.75, "asymmetry": 0.0, "Vzz_axis": "along c", "isotope": "127I", "quadrupole_coupling_size_MHz": 129, "highest_NQR_line_MHz": 38.7}}}, "structure": {"cell": {"a": 4.312, "c": 43.943}, "sites": [["Sr", "6c", 0, 0, 0.0811], ["Zn", "6c", 0, 0, 0.3122], ["As", "6c", 0, 0, 0.3705], ["I", "6c", 0, 0, 0.2061]], "relaxed_in": "r²SCAN+rVV10", "starting_structure": "a calculated one from the Alexandria database"}, "ground_state": {"method": "r²SCAN+rVV10", "program": "dft", "energy_above_hull_meV_per_atom": 45, "magnetic_order": "none"}, "notes_on_the_results": {"notes": ["By Löwdin's projections, I's p orbital along the axis of Vzz holds 1.75 electrons, and the two across it 1.77 each on average. These counts move charge from anions to cations, so they compare only between sites with like neighbours, and to about 0.03 electron. In our tests an imbalance of under 0.2 electron followed the gradient poorly.", "The remaining notes are on the crystal's structure and ground state.", "At its size, the gap in r²SCAN+rVV10 is typically 20 to 40% too narrow, by our tests, and can be under half the real one."]}, "run_times": {"this_property": ["r²SCAN+rVV10 single point with electric field gradients (8 atoms, 196 k-points): 16 s on 4 vCPUs (Intel Xeon).", "r²SCAN+rVV10 single point (8 atoms, 196 k-points): 33 s on 4 vCPUs (Intel Xeon).", "Together these used 3.3 vCPU-minutes."]}}